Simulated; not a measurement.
{"formula": "YNiIr2Si2", "space_group": "Imma", "property": "plasma frequency and Fermi velocity", "method": {"name": "r²SCAN", "program": "The DFT code and BoltzTraP2 26.3.1", "known_error": "In our tests on 28 metals, its plasma frequencies missed the measured ones by 13% in the median and were mostly too high, most of all in the magnets Fe and FeSn, at 1.7 and 2.6 times the measured."}, "notes": ["BoltzTraP2 interpolated the bands from 1352 irreducible k-points. The sums over the Fermi surface are at 300 K, without spin–orbit coupling. The plasma frequency is Drude's, unscreened. All electrons are taken to have one mean free path λ, which isn't calculated. Correlations that make electrons heavier are left out."], "values": {"plasma_frequency_eV": 2.84, "rms_fermi_velocity_1e5_m_per_s": 3.83, "resistivity_times_mean_free_path_1e-16_ohm_m2": 26.4, "lowest_plasma_frequency_eV": 2.61, "highest_plasma_frequency_eV": 3.03, "resistivity_times_mean_free_path_along_best_axis_1e-16_ohm_m2": 22.1, "resistivity_times_mean_free_path_along_worst_axis_1e-16_ohm_m2": 29.9}, "structure": {"cell": {"a": 7.171, "b": 9.066, "c": 5.584}, "sites": [["Y", "4e", 0, 0.25, 0.7213], ["Ni", "4c", 0.25, 0.25, 0.25], ["Ir", "8f", 0.2805, 0, 0], ["Si", "8h", 0, 0.0881, 0.2001]], "relaxed_in": "r²SCAN", "starting_structure": "a calculated one, made by putting other elements into a structure from the Materials Project or the Crystallography Open Database and relaxing it with the learned potential PET-OMat"}, "ground_state": {"method": "r²SCAN", "program": "dft", "energy_above_hull_meV_per_atom": 24, "magnetic_order": "none"}, "notes_on_the_results": {"notes": ["The plasma frequency is 3.03 eV along a, 2.87 along b and 2.61 along c, with a root mean square of 2.84. On their own k-mesh, these sums have 0.32 states per eV and atom at the Fermi level.", "The resistivity times λ is 22.1 × 10⁻¹⁶ Ω m² along a, 28.4 along b and 29.9 along c, with a harmonic mean of 26.4."]}, "run_times": {"this_property": ["r²SCAN single point with band energies, 8 runs (12 atoms, 288 k-points): from 10 s (bands at 71 k-points) to 32 s (bands at 320 k-points) on 16 vCPUs (AMD EPYC), summing to 3.0 min.", "BoltzTraP2, band interpolation and Boltzmann transport, 4 runs (12 atoms, 5 bands): from 3 s (71 irreducible k-points) to 10 s (1,352 irreducible k-points) on 4 vCPUs (Intel Xeon), summing to 20 s.", "Together these used 49 vCPU-minutes."]}}